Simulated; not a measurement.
{"material": "amorphous Si₅₂B₂₈Ge₁₂Sr₈ oxide", "family": "silicate glasses and oxynitrides", "design": {"base": "Si", "second": "B", "second_percent": 28, "third": "Sr", "third_percent": 8, "fourth": "Ge", "fourth_percent": 12, "nitrogen": 0}, "nominal_atomic_percent": {"B": 10.07, "Ge": 4.32, "O": 64.03, "Si": 18.71, "Sr": 2.88}, "method": "One cell of this glass, which learned potentials quenched from the melt and DFT then relaxed. One cell's values scatter about the glass's. Springs kept the hot anions from pairing. So fast a quench leaves more disorder than a real glass has, and the composition may really crystallise or unmix. VASP then calculated the cells in r²SCAN+rVV10 at one k-point, without spin. A cell counts as relaxed if no force is over 0.15 eV/Å. A learned potential proposes how the ions follow a strain or a field, and directions in which it slides are pinned. That can leave one cell's modulus a fifth too high. The moduli are Voigt's averages, an upper bound. Neighbours are counted within 1.32 times the cation's usual distance to its three nearest anions, and their means are over the cations. The mean bond length averages each kind of bond's median. The formation energy is from the elements' crystals and molecules, whose runs had their own cutoff and k-meshes, with no correction. The electrons' responses are plain r²SCAN's. The spectrum is of independent electrons on a finer mesh, with the empty bands raised by HSE06's shift. Tauc's line is fitted where α is 30,000 to 200,000 per cm, and no gap is given where it ends well below the cells' lowest transitions. The index is at 633 nm, from ε∞ in a finite field, with that spectrum's dispersion.", "check_against_measurements": {"summary": "Against measurements on dense films and bulk glasses of oxides and oxynitrides, this method's mean error, and its root-mean-square error in a change, were: density 1% low and 5% (45 cases); Young's modulus 18% low and 21% (29 cases); index 1% high and 3% (34 cases); dielectric constant κ 3% low and 37% (76 cases); Tauc gap 13% low and 23% (31 cases, and 1 with no value). Over amorphous materials of all sorts, they were 1% high and 2% for 50 bond lengths, and 1% high and 13% for 53 coordination numbers. No formation energy or thermal conductivity was compared.", "properties": {"density": {"bar": "met", "least_change_taken_as_resolved": "12%"}, "Young's modulus": {"bar": "missed, with an error in a change of 21% (23% among films), against a bar of 11% and 64% for predicting no change", "least_change_taken_as_resolved": "26%"}, "refractive index": {"bar": "missed, with an error in a change of 4.1% among films, against a bar of 3.5% and 19% for predicting no change", "least_change_taken_as_resolved": "7%"}, "dielectric constant κ": {"bar": "missed, with an error in a change of 37% (45% among films), against a bar of 15% and 90% for predicting no change", "least_change_taken_as_resolved": "45%"}, "Tauc gap": {"bar": "missed, with an error in a change of 23%, against a bar of 9% and 39% for predicting no change", "least_change_taken_as_resolved": "26%"}, "mean bond length": {"bar": "missed, with an error in a change of 2.7% among films, against a bar of 2% and 22% for predicting no change", "least_change_taken_as_resolved": "4%"}, "mean coordination number": {"bar": "missed, with an error in a change of 13% (15% among films), against a bar of 10% and 69% for predicting no change", "least_change_taken_as_resolved": "17%"}}}, "atoms_in_the_cell": {"B": 10, "Ge": 5, "O": 64, "Si": 18, "Sr": 3}, "density_g_per_cm3": 2.49, "youngs_modulus_gpa": 40.126, "mean_coordination": 3.944, "mean_bond_length_angstrom": 1.707, "formation_energy_ev_per_atom": -2.72, "static_dielectric_constant": 4.798, "refractive_index": 1.492, "tauc_gap_ev": 6.244, "bulk_modulus_gpa": 28.755, "shear_modulus_gpa": 15.83, "electronic_dielectric_constant": 2.201, "hse06_gap_between_levels_at_gamma_ev": 5.413, "failures": [], "structure_from_the_learned_potential": {"cubic_cell_side_angstrom": 11.471, "positions_angstrom": {"B": [[10.414, 2.19, 2.02], [3.373, 1.114, 9.366], [6.533, 5.107, 8.085], [9.984, 5.565, 0.102], [7.976, 8.807, 5.706], [5.612, 1.066, 10.158], [2.093, 1.388, 5.032], [5.158, 8.785, 8.483], [7.394, 8.478, 3.387], [2.104, 3.141, 9.44]], "Ge": [[0.531, 3.574, 0.322], [4.958, 9.612, 2.604], [9.779, 7.18, 4.292], [1.24, 6.374, 0.676], [6.547, 0.554, 1.366]], "O": [[7.252, 9.143, 4.598], [11.159, 8.136, 3.684], [8.494, 7.761, 3.084], [3.103, 2.388, 8.928], [6.537, 0.798, 11.114], [2.135, 7.012, 2.165], [0.124, 11.078, 6.753], [8.856, 7.759, 5.705], [7.159, 6.113, 8.801], [4.225, 9.647, 4.191], [8.464, 10.91, 9.001], [8.603, 8.329, 9.163], [3.795, 10.324, 6.701], [11.006, 10.423, 9.241], [3.025, 2.406, 5.111], [7.031, 3.834, 8.235], [3.465, 6.417, 5.799], [9.012, 5.186, 1.06], [7.816, 9.539, 6.835], [5.173, 11.272, 2.1], [0.682, 6.487, 8.119], [1.64, 9.365, 8.001], [4.275, 0.845, 10.36], [3.991, 9.235, 9.053], [10.766, 8.588, 7.407], [1.563, 4.162, 8.678], [10.955, 6.538, 0.684], [11.115, 6.549, 5.665], [9.323, 6.33, 10.483], [1.63, 2.817, 10.667], [7.78, 2.175, 4.472], [5.212, 2.619, 6.68], [1.347, 4.696, 1.397], [9.931, 5.591, 3.601], [7.559, 4.388, 3.089], [9.524, 3.373, 6.244], [10.343, 9.898, 1.877], [9.741, 11.172, 11.269], [6.008, 1.519, 8.945], [1.447, 9.634, 2.532], [9.625, 6.221, 7.9], [11.242, 10.767, 4.184], [7.869, 10.895, 1.633], [1.42, 8.286, 0.237], [9.785, 1.002, 2.244], [10.143, 1.552, 9.32], [9.67, 0.818, 5.509], [9.962, 3.303, 2.615], [0.031, 2.155, 1.2], [7.668, 1.616, 6.974], [6.345, 8.569, 2.493], [5.149, 7.846, 7.507], [6.274, 9.431, 8.927], [4.977, 0.609, 5.05], [2.467, 0.083, 4.838], [3.317, 6.199, 8.439], [5.481, 5.341, 7.28], [3.788, 8.999, 1.466], [5.368, 3.08, 4.048], [2.706, 0.116, 8.739], [6.796, 2.136, 2.014], [0.749, 1.621, 5.152], [1.828, 5.938, 10.54], [10.699, 4.406, 10.949]], "Si": [[9.82, 0.077, 9.651], [3.044, 10.132, 8.124], [6.467, 2.392, 7.685], [11.406, 9.616, 3.11], [1.87, 5.769, 8.946], [9.08, 4.675, 2.57], [3.908, 10.871, 5.189], [4.67, 2.206, 5.221], [6.875, 2.955, 3.418], [9.437, 11.175, 1.386], [7.798, 9.568, 8.437], [4.291, 6.474, 7.141], [8.718, 2.106, 5.802], [11.179, 0.362, 5.388], [0.134, 9.896, 7.819], [8.621, 6.695, 9.098], [2.251, 8.575, 1.604], [10.905, 6.983, 7.192]], "Sr": [[10.5, 8.636, 11.063], [10.278, 3.672, 8.408], [1.699, 5.886, 4.374]]}}, "structure_relaxed_by_dft": {"cubic_cell_side_angstrom": 11.471, "positions_angstrom": {"B": [[10.38, 2.183, 2.021], [3.394, 1.149, 9.355], [6.528, 5.098, 8.081], [9.949, 5.577, 0.102], [7.99, 8.85, 5.696], [5.635, 1.067, 10.165], [2.117, 1.339, 5.049], [5.163, 8.793, 8.481], [7.415, 8.497, 3.376], [2.065, 3.154, 9.397]], "Ge": [[0.48, 3.564, 0.276], [4.964, 9.59, 2.585], [9.78, 7.179, 4.306], [1.223, 6.358, 0.667], [6.555, 0.535, 1.374]], "O": [[7.279, 9.194, 4.576], [11.183, 8.1, 3.668], [8.516, 7.769, 3.084], [3.102, 2.422, 8.92], [6.559, 0.792, 11.123], [2.122, 7.003, 2.148], [0.095, 11.12, 6.783], [8.849, 7.778, 5.712], [7.153, 6.111, 8.785], [4.24, 9.61, 4.181], [8.482, 10.931, 9.017], [8.576, 8.35, 9.156], [3.84, 10.275, 6.711], [11.014, 10.439, 9.268], [3.052, 2.348, 5.159], [7.045, 3.829, 8.236], [3.469, 6.435, 5.81], [8.993, 5.181, 1.072], [7.845, 9.592, 6.825], [5.162, 11.258, 2.084], [0.681, 6.548, 8.144], [1.642, 9.398, 7.997], [4.291, 0.899, 10.366], [3.986, 9.214, 9.065], [10.756, 8.623, 7.416], [1.543, 4.192, 8.642], [10.935, 6.541, 0.676], [11.1, 6.575, 5.687], [9.269, 6.361, 10.507], [1.544, 2.789, 10.597], [7.754, 2.17, 4.492], [5.263, 2.583, 6.676], [1.307, 4.67, 1.358], [9.908, 5.579, 3.627], [7.536, 4.383, 3.097], [9.548, 3.39, 6.203], [10.354, 9.886, 1.89], [9.743, 11.178, 11.293], [6.046, 1.492, 8.944], [1.466, 9.627, 2.525], [9.626, 6.249, 7.925], [11.255, 10.709, 4.216], [7.87, 10.865, 1.641], [1.399, 8.284, 0.219], [9.778, 0.983, 2.28], [10.16, 1.572, 9.354], [9.679, 0.827, 5.453], [9.932, 3.293, 2.628], [11.432, 2.149, 1.153], [7.738, 1.62, 6.998], [6.366, 8.566, 2.475], [5.177, 7.832, 7.523], [6.267, 9.486, 8.894], [5.005, 0.565, 5.051], [2.486, 0.028, 4.873], [3.32, 6.215, 8.447], [5.462, 5.316, 7.288], [3.797, 8.965, 1.449], [5.354, 3.047, 4.042], [2.764, 0.135, 8.712], [6.809, 2.118, 2.02], [0.77, 1.584, 5.124], [1.836, 5.929, 10.538], [10.649, 4.422, 10.916]], "Si": [[9.833, 0.093, 9.683], [3.064, 10.131, 8.129], [6.51, 2.369, 7.692], [11.427, 9.589, 3.11], [1.865, 5.79, 8.941], [9.063, 4.67, 2.585], [3.937, 10.824, 5.197], [4.695, 2.162, 5.231], [6.866, 2.945, 3.421], [9.44, 11.159, 1.41], [7.801, 9.609, 8.428], [4.296, 6.476, 7.153], [8.74, 2.112, 5.783], [11.182, 0.347, 5.378], [0.133, 9.925, 7.837], [8.597, 6.719, 9.108], [2.249, 8.565, 1.576], [10.896, 7.017, 7.213]], "Sr": [[10.483, 8.637, 11.062], [10.173, 3.678, 8.42], [1.678, 5.965, 4.387]]}}, "run_times": ["melt and quench on the learned potential PET-MAD-S 1.6 (with VASP's single points, to correct its pressure), 6 runs (98 to 100 atoms): 5,248 to 8,824 s each on 4 vCPUs (AMD EPYC, Intel Xeon).", "r²SCAN+rVV10 relaxation in VASP, 6 runs (98 to 100 atoms): 411 to 1,525 s each on 16 vCPUs (AMD EPYC, Intel Xeon).", "r²SCAN response to a field in VASP, 4 runs (100 atoms): 1,195 to 1,923 s each on 16 vCPUs (AMD EPYC).", "r²SCAN response to a field in VASP (again, by damped steps, as the Born charges had missed their sum rule), 2 runs (100 atoms): 1,180 to 2,318 s each on 16 vCPUs (AMD EPYC, Intel Xeon).", "r²SCAN+rVV10 force constants in VASP, 4 runs (100 atoms): 841 to 1,631 s each on 16 vCPUs (AMD EPYC).", "r²SCAN+rVV10 elastic constants in VASP, 6 runs (98 to 100 atoms): 1,413 to 2,130 s each on 16 vCPUs (AMD EPYC).", "HSE06 levels in VASP, 4 runs (100 atoms): 159 to 213 s each on 16 vCPUs (AMD EPYC, Intel Xeon).", "r²SCAN optical spectrum in VASP, 4 runs (100 atoms): 497 to 882 s each on 16 vCPUs (AMD EPYC)."]}